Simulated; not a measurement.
{"formula": "CdCN2", "space_group": "R-3m", "property": "point defect", "of": {"defect": "Ag on Cd's site"}, "method": {"name": "r²SCAN supercell at one k-point, searched from several starting structures in PBEsol, corrected for its size, and set against HSE06's band edges", "program": "VASP 6.6.1, with our DFT code for the band edges and the permittivity, and pydefect 0.10.1 for the correction", "known_error": "Twenty-four acceptors' levels were 0.26 eV from measured ones on average, and mostly too deep, and localised holes were up to 0.8 eV too deep; formation energies were 0.5 eV off for Schottky and Frenkel pairs, nearly all in halides, and a like calculation of neutral oxygen vacancies was 0.8 eV off."}, "notes": ["Charges from +1 to −3 were calculated, in a supercell of 64 atoms whose images lie 9.5 Å apart. There, at one mean-value k-point, away from Γ, VASP relaxed twelve defect structures with PBEsol, and then, with r²SCAN, the best at each charge that the defect held. A relaxation stops, often at its first step in the second functional, once it is predicted to gain under 4 meV more in the first or 8 meV in the second, and that gain is counted. One that runs out of steps may have up to 50 meV left. The size correction (after Kumagai and Oba) uses a static permittivity of 8.1 to 16.9 by axis.", "The remaining notes are on the crystal's structure and ground state.", "The gap in r²SCAN is typically 20 to 30% too narrow, by our tests."], "caution": "Some of these results are doubtful; see the notes after them.", "values": {"host_band_gap_eV": 3.63, "stable_charges": [0, -1], "further_charges_may_be_stable": true, "transition_levels": [{"charges": "0/-1", "above_valence_band_eV": 1.34, "below_conduction_band_eV": 2.29, "kind": "hole localised at the defect"}], "formation_energy_with_fermi_level_at_valence_band_top_eV": {"0": 2.19, "-1": 3.52}, "formation_energy_with_fermi_level_in_mid_gap_eV": 1.71, "growth_for_these_energies": {"chemical_potentials_from_elements_at_0_K_eV": {"Ag": -0.19, "Cd": 0.0}, "in_equilibrium_with": ["elemental C", "elemental Cd", "solid AgCd₃ (structure by analogy)"]}, "unpaired_electrons": {"0": 1, "-1": 0}}, "structure": {"cell": {"a": 3.547, "c": 14.549}, "sites": [["Cd", "3a", 0, 0, 0], ["C", "3b", 0, 0, 0.5], ["N", "6c", 0, 0, 0.4156]], "relaxed_in": "r²SCAN", "starting_structure": "a measured one from the Crystallography Open Database"}, "ground_state": {"method": "r²SCAN", "program": "our DFT code", "energy_above_hull_meV_per_atom": 0, "magnetic_order": "none"}, "notes_on_the_results": {"notes": ["Aligned by the mean electrostatic potential, HSE06's valence-band top lies 0.48 eV below r²SCAN's, and its conduction-band bottom 0.36 eV above r²SCAN's, whose gap is 2.79 eV with the supercell's settings. Unless it is said below, a deep level stays put while those edges move, so its depth changes by that edge's shift.", "At the level (0/−1) the hole is localised on a single Ag (one with 6 N neighbours). Its energy is taken from the orbital that it empties, in the distorted cell with that orbital filled, since r²SCAN would spread it out, and moves with the valence-band top from r²SCAN to HSE06. In our tests holes that spread this far over their neighbours came out 0.2 to 0.3 eV too deep in a cell of the usual size. It isn't known whether the defect can turn positive, since no starting structure put a second hole into the first one's distortion.", "At a charge of −1, it has 6 N at 2.48 Å, where Cd had 6 N at 2.37 Å. At a charge of 0 the defect has the localised hole. 52% of its orbital is on one Ag. The Ag's 6 bonds to N, of 2.48 Å, change by between −0.19 and +0.14 Å.", "By these energies the crystal can't form from N₂ at 1000 K and 1 bar (−1.03 eV for N), so the growth that needs the least of that gas is taken, whether or not it is the best.", "The following capture's numbers are only for information, and aren't settled, since the carrier is loosely trapped, and in GaN such a one's emission came out 0.8 eV too low. At a charge of 0 the defect can capture an electron from the conduction-band bottom, which frees 2.29 eV. The atoms then move, by 2.3 amu^½ Å in mass-weighted distance, and give 0.71 eV to phonons, so the emission peaks at 1.58 eV. Of that relaxation, 0.30 eV is the correction for the cell's size, mostly for the ions' polarisation beyond it. The motion and its forces are only those within the cell. By the forces that set off that motion, the phonons' mean energy is 82 meV, and so the Huang–Rhys factor is 8.7. That makes the band 0.57 eV wide at half its height in the cold, and 0.59 eV at 300 K. The two states' parabolas cross 0.88 eV up, which is the classical barrier to capture without light. Any error in HSE06's gap passes into these energies.", "Where Ag has a partly filled d or f shell, its levels are less sure, since r²SCAN misplaces such a shell. At a charge of +1, r²SCAN's own state would be stable. It is left out, since this method can't put a further hole's energy on the same footing as the trapped first one's, so the defect may well turn positive.", "These further numbers aren't settled. A state at a charge of +1 isn't counted, since this method can't put a further, loosely held hole on the same footing as the trapped first one. If it is counted, then by r²SCAN's own states, at +1, 0, −1 and −3, without the trapped one, (+1/0) lies 0.61 eV above the valence-band top.", "With the Fermi level at the valence-band top, the formation energy is 12.22 eV at a charge of −3. By these runs that charge is never stable, and in a larger cell the defect may not keep it.", "With the Fermi level less than 0.11 eV below the conduction-band bottom its energy is below zero, so it would form until it had pushed the Fermi level back.", "Only the nearest neighbours are listed, so longer bonds may be left out. HSE06 often makes so wide a gap too narrow, by a few tenths of an eV or, in the widest, by over 2 eV, so levels may lie further from one edge or both than is given, and one just inside the true gap may be missed. The edges' error also passes into the formation energies of charged states, and of those with a shallow or localised carrier."]}, "run_times": {"this_property": ["Our DFT code, r²SCAN single point (4 atoms, 196 k-points): 4 s on 4 vCPUs (AMD EPYC).", "Our DFT code, HSE06 single point with band energies (4 atoms, 196 k-points, bands at 2 k-points): 13 s on 16 vCPUs (AMD EPYC).", "Our DFT code, r²SCAN single point with band energies (4 atoms, 320 k-points, bands at 4 k-points): 4 s on 4 vCPUs (AMD EPYC).", "Our DFT code, r²SCAN DFPT Γ-point phonons, permittivity and Born charges with their ground state (4 atoms, 320 k-points, further k-points of its own for the field's response): 14 s on 4 vCPUs (AMD EPYC).", "pydefect, finite-size charge corrections, 19 runs: 2 to 4 s each on 4 vCPUs, summing to 52 s.", "Its runs, timed or not, include those on the perfect crystal, and any on an element, but not those behind its hull of competing phases."]}}